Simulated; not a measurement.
{"formula": "Sc2Nb3Si4", "space_group": "Pnma", "property": "surface energy and work function", "of": {"face": "(0 0 1)", "termination": "Sc2Nb2, with Si at 0.27 Å beneath it as cut"}, "method": {"name": "r²SCAN on a slab", "program": "dft", "known_error": "In our r²SCAN tests, work functions were 0.2 eV too low on average and up to 0.7 (37 faces of 16 crystals), and five elements' mean surface energies within 21% of measurement; compounds' are untested."}, "notes": ["The surface stress is rough: in our test on one face of a metal, it went from 0.8 to 1.9 N/m with the mesh and the thickness.", "The slab is bare and stoichiometric. A learned potential (PET-OMat) chose its cut and starting positions, from which r²SCAN relaxed it. A reconstruction may have been missed, and no other thickness was tried."], "structure": {"cell": {"a": 6.697, "b": 13.108, "c": 6.894}, "sites": [["Sc", "8d", 0.0028, 0.0963, 0.1744], ["Nb", "4c", 0.3383, 0.25, 0.9943], ["Nb", "8d", 0.1635, 0.1253, 0.6761], ["Si", "4c", 0.2061, 0.25, 0.3646], ["Si", "4c", 0.4603, 0.25, 0.6131], ["Si", "8d", 0.1671, 0.5392, 0.4677]], "relaxed_in": "r²SCAN", "starting_structure": "a calculated one from the Materials Project", "slab": {"atoms": 72, "thickness_A": 13.8, "surface_cell": {"a": 6.7, "b": 13.11, "gamma": 90.0}}}, "values": {"surface_energy_J_per_m2": 2.37, "work_function_eV": 3.37, "tensile_surface_stress_averaged_over_directions_N_per_m": 1.1, "outer_atoms_move_out_from_slab_middle_A": {"Nb": -0.15, "Sc": -0.24}}, "ground_state": {"method": "r²SCAN", "program": "dft", "energy_above_hull_meV_per_atom": 0, "magnetic_order": "none"}, "notes_on_the_results": {"notes": ["The cut breaks 13.7 Nb–Si (2.57 to 2.75 Å), 13.7 Sc–Nb (3.24 to 3.62 Å), 13.7 Sc–Si (2.76 to 2.91 Å), 9.1 Nb–Nb (2.98 to 3.50 Å) and 4.6 Sc–Sc (3.51 Å) bonds per nm², for the two new faces together.", "Another cut of this face gives 2.29 J/m²."]}, "run_times": {"this_property": ["The learned potential PET-OMat, first guess at the structure, which DFT may not use (36 atoms): 7 s on 4 vCPUs (Intel Xeon).", "The learned potential PET-OMat, screening and relaxations of candidate slabs, 4 runs: from 72 s (at most 112 atoms, 1 face) to 3.4 min (at most 112 atoms, 12 faces) on 16 vCPUs (AMD EPYC), summing to 7.3 min.", "r²SCAN relaxation in a fixed cell, 5 runs (cell with vacuum): from 27 s (36 atoms, 36 k-points, 5 steps) to 3.0 min (72 atoms, 18 k-points, 7 steps) on 16 vCPUs, summing to 7.2 min.", "r²SCAN single point, 2 runs (36 atoms): 3.2 min (360 k-points) and 6.8 min (72 k-points, cell with vacuum) on 4 vCPUs.", "r²SCAN single point, 6 runs: from 41 s to 4.4 min (both of those: 72 atoms, 40 k-points, cell with vacuum) on 16 vCPUs, summing to 9.8 min.", "Together these used 7.2 vCPU-hours.", "These runs were for 5 cuts of its faces together."]}}